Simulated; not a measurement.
{"formula": "Rb2KScI6", "space_group": "Fm-3m", "property": "effective masses", "method": {"name": "r²SCAN+rVV10 without spin–orbit coupling or phonons, as the bare bands' conductivity masses, averaged over each edge's carriers at 300 K", "program": "The DFT code and BoltzTraP2 26.3.1", "known_error": "In our tests against HSE06 with spin–orbit coupling, r²SCAN's mean masses were 8% off for the electrons of 12 semiconductors and 13% off for the holes of nine, which were mostly too light."}, "notes": ["The distance to the next band is the least at one k-point, among the states within 0.1 eV of the edge.", "Spin–orbit coupling on its heavy atoms can change the masses markedly.", "Spin–orbit coupling splits a degenerate valence top, and in our tests on nine cubic crystals made the holes' density-of-states mass 1.8 times lighter.", "The remaining notes are on the crystal's structure and ground state.", "The gap of a halide in r²SCAN+rVV10 is typically 25 to 35% too narrow, by our tests.", "With spin–orbit coupling a gap in r²SCAN+rVV10 is usually too narrow, so it needn't be nearer the real one than the gap without."], "values": {"electron_mass_mₑ": 2.5, "electron_density_of_states_mass_mₑ": 8.1, "effective_density_of_conduction_states_at_300_K_per_cm3": 5.8e+20, "conduction_bottom_at": "X", "distance_to_the_next_conduction_band_eV": 0.0, "hole_mass_mₑ": 1.5, "hole_density_of_states_mass_mₑ": 5.9, "effective_density_of_valence_states_at_300_K_per_cm3": 3.6e+20, "valence_top_at": "Γ", "distance_to_the_next_valence_band_eV": 0.0}, "structure": {"cell": {"a": 12.219}, "sites": [["Rb", "8c", 0.25, 0.25, 0.25], ["K", "4a", 0, 0, 0], ["Sc", "4b", 0.5, 0.5, 0.5], ["I", "24e", 0.2659, 0, 0]], "relaxed_in": "r²SCAN+rVV10", "starting_structure": "a calculated one from the Materials Project"}, "ground_state": {"method": "r²SCAN+rVV10", "program": "dft", "energy_above_hull_meV_per_atom": 69, "magnetic_order": "none"}, "notes_on_the_results": {"notes": ["Three bands meet at the valence top, to within 5 meV."]}, "run_times": {"this_property": ["r²SCAN+rVV10 single point with band energies, 2 runs (10 atoms, 3×3×3 k-mesh): 9 s (bands at 2 k-points) and 17 s (bands at 10 k-points) on 4 vCPUs (Intel Xeon).", "r²SCAN+rVV10 single point with band energies, 5 runs (10 atoms, 3×3×3 k-mesh): from 6 s (bands at 61 k-points) to 47 s (bands at 320 k-points) on 16 vCPUs, summing to 92 s.", "BoltzTraP2, band interpolation and Boltzmann transport (10 atoms, 9 bands, 230 irreducible k-points): 10 s on 4 vCPUs (AMD EPYC).", "Together these used 27 vCPU-minutes."]}}